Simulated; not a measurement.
{"formula": "Zn2NF", "space_group": "Pna2_1", "property": "orbital make-up of the electronic states", "method": {"name": "r²SCAN, with Löwdin's projections of the states", "program": "our DFT code", "known_error": "In our tests on 61 crystals, our DFT code and VASP agreed within 0.05 eV on a centre and 1 point on a share nine times in ten, but another choice of orbitals often changes a share by 10 to 60% of itself, and typically moves a centre by 0.1 eV, or by 0.3 for an early metal's d and 0.7 for a metal's p."}, "notes": ["Our DFT code projects the states on free atoms' orbitals, made orthogonal by Löwdin's method, and our own script averages over energy, so counts and shares are approximate.", "A shell's centre is the mean energy of the middle 80% of its filled states, over all its element's atoms, and its marks are the means around their 10% and 90% points. Its count includes its share of the bonds, so a formally empty shell has one too.", "What a shell has below the lowest energy that is counted, as in the 2s bands of N, O and F, is left out, so its count can be short.", "In our tests against measurement (in arXiv:1505.05245 and arXiv:2007.11150), r²SCAN put the d states of Zn and Cd 1.6 to 3.2 eV too high.", "Energies are from the valence-band top, and states are counted down to −12 eV, or −17 for Zn 3d. A shell may have gaps between its marks, so its centre is a mean and needn't be a level. Weight in a distant band can pull a mark far out, and the centre too.", "The shares of the highest filled and the lowest empty state are means over any states that are degenerate with them. Those within 0.3 eV can differ, since a flatter band nearby can outweigh that state.", "The remaining notes are on the crystal's structure and ground state.", "The gap in r²SCAN is typically 20 to 30% too narrow, by our tests."], "caution": "Some of these results are doubtful; see the notes after them.", "structure": {"cell": {"a": 5.866, "b": 7.356, "c": 6.004}, "sites": [["Zn", "4a", 0.0285, 0.0037, 0], ["Zn", "4a", 0.0877, 0.6522, 0.2461], ["N", "4a", 0.0846, 0.1242, 0.7369], ["F", "4a", 0.0782, 0.5373, 0.5702]], "relaxed_in": "r²SCAN", "starting_structure": "a guess, made by putting other elements into another crystal's structure, and relaxing or resizing it with learned potentials"}, "values": {"filled_shells": {"Zn 3d": {"electrons_per_atom": 9.9, "centre_eV": -5.29, "lower_mark_eV": -6.3, "upper_mark_eV": -3.4}, "N 2p": {"electrons_per_atom": 4.9, "centre_eV": -2.39, "lower_mark_eV": -6.3, "upper_mark_eV": -0.4}, "F 2p": {"electrons_per_atom": 5.8, "centre_eV": -4.1, "lower_mark_eV": -6.1, "upper_mark_eV": -2.3}}, "shares_within_0.3_eV_of_the_valence_band_top_percent": {"N 2p": 67, "Zn 3d": 19, "F 2p": 6, "the rest": 7}, "shares_within_0.3_eV_of_the_conduction_band_bottom_percent": {"Zn 3d": 6, "N 2p": 5, "F 2p": 1, "the rest": 87}, "shares_of_the_highest_filled_state_percent": {"N 2p": 69, "Zn 3d": 19, "F 2p": 3, "the rest": 9}, "shares_of_the_lowest_empty_state_percent": {"Zn 3d": 6, "N 2p": 2, "the rest": 91}}, "ground_state": {"method": "r²SCAN", "program": "our DFT code", "energy_above_hull_meV_per_atom": 8, "magnetic_order": "none"}, "notes_on_the_results": {"notes": ["The rest of the states lies in shells that aren't named, such as most elements' outer s, or in no orbital, as between the atoms. At the conduction-band bottom it is so large that the named shells are a poor description. Most metals' empty p shells aren't projected on, so their neighbours' counts and shares take in part of that weight.", "The remaining notes are on the crystal's structure and ground state.", "The crystal lies 8 meV per atom above another structure of this formula, one from our own calculations in space group Pbam."]}, "run_times": {"this_property": ["Our DFT code, r²SCAN single point with density of states (16 atoms, 80 k-points, 720-point k-mesh for the density of states): 49 s on 16 vCPUs (AMD EPYC)."]}}